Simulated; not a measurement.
{"formula": "ZnFeP2O7", "space_group": "P-1", "property": "phonon spectrum", "method": {"name": "harmonic phonons by finite displacements in r²SCAN+U", "program": "The DFT code for the forces and phonopy 4.13 for the interpolation, with our own scripts for the force constants and sums", "known_error": "In our tests of r²SCAN on magnetic insulators, mostly with a U, the highest optical frequency at Γ, without any longitudinal shift, was typically 1% from the measured one and at worst 35% (17 crystals), and the entropy, which lacks the spins' part, up to 22% too low (4)."}, "notes": ["The force constants are from frozen waves at 8 distinct wavevectors, on a superlattice that is at least 11 Å across.", "The LO–TO splitting is from Born charges and ε∞ found by perturbation theory with PBEsol+U, on the crystal as relaxed in PBEsol+U, with a U of 3.5 eV on Fe, so the longitudinal modes and the highest frequency are less sure than the rest.", "The optical frequencies at Γ are without the shift of the longitudinal modes.", "The sums over the modes are given whether or not the crystal survives to each temperature, and leave out anharmonicity, thermal expansion and the spins' part.", "An instability between the calculated wavevectors could be missed, as could a weak one to a uniform strain.", "The Debye temperature is that of a Debye spectrum with the same mean frequency, and can lie far from the usual one, which rests on the sound waves.", "The dispersion's lines are in the reciprocal axes of the conventional cell, and run from Γ up to the wave that doubles the primitive cell. A point with * is interpolated, which is least sure for the lowest branches, and can make a real mode imaginary. At ζ = 0 the longitudinal modes have their shift for that direction.", "Wavevectors q are in the reciprocal axes of the conventional cell.", "The remaining notes are on the crystal's structure and ground state.", "In our tests on oxides, the gap in r²SCAN with a U missed measured ones by 0.5 eV on average, and was about as often too wide as too narrow.", "r²SCAN+U can choose the wrong magnetic order, or give one to a crystal that really has none."], "structure": {"cell": {"a": 5.554, "b": 6.318, "c": 7.366, "alpha": 82.27, "beta": 86.44, "gamma": 72.38}, "sites": [["Zn", "2i", 0.1776, 0.3455, 0.3446], ["Fe", "2i", 0.2337, 0.8444, 0.8056], ["P", "2i", 0.2795, 0.8024, 0.3898], ["P", "2i", 0.3032, 0.3177, 0.9081], ["O", "2i", 0.1158, 0.6456, 0.4275], ["O", "2i", 0.1239, 0.0431, 0.3315], ["O", "2i", 0.1387, 0.5509, 0.8333], ["O", "2i", 0.1829, 0.1367, 0.8935], ["O", "2i", 0.3958, 0.3124, 0.0997], ["O", "2i", 0.4443, 0.7232, 0.2148], ["O", "2i", 0.4481, 0.7839, 0.5509]], "relaxed_in": "r²SCAN+U (U = 2.5 eV on Fe)", "starting_structure": "a calculated one from the Materials Project"}, "values": {"has_imaginary_modes": false, "highest_frequency_cm-1": 1229, "optical_frequencies_at_gamma_cm-1": [58, 104, 112, 112, 123, 124, 137, 144, 150, 158, 171, 179, 183, 193, 196, 197, 208, 211, 223, 224, 262, 264, 280, 311, 327, 339, 343, 347, 376, 392, 393, 414, 415, 424, 426, 451, 490, 514, 524, 525, 536, 547, 555, 566, 575, 577, 586, 712, 718, 934, 945, 1034, 1042, 1050, 1054, 1074, 1080, 1083, 1098, 1103, 1121, 1142, 1162], "highest_longitudinal_frequency_at_gamma_cm-1": 1229, "frequencies_at_zone_boundary_cm-1": {"q = (1/2, 0, 0)": [54, 84, 88, 99, 100, 110, 117, 128, 130, 131, 137, 154, 161, 165, 169, 180, 183, 194, 198, 199, 220, 224, 227, 240, 272, 279, 316, 326, 340, 343, 365, 370, 388, 394, 414, 427, 430, 439, 460, 472, 514, 515, 520, 530, 546, 558, 564, 576, 587, 608, 714, 731, 950, 960, 1028, 1034, 1061, 1071, 1080, 1090, 1094, 1107, 1110, 1135, 1144, 1168], "q = (1/2, 1/2, 0)": [54, 71, 97, 100, 105, 119, 125, 130, 139, 148, 158, 160, 166, 166, 192, 193, 198, 199, 217, 222, 234, 245, 251, 252, 264, 266, 288, 294, 316, 328, 358, 366, 385, 393, 409, 413, 432, 434, 470, 474, 509, 515, 534, 537, 546, 552, 557, 567, 601, 604, 720, 726, 938, 944, 1034, 1036, 1048, 1058, 1063, 1078, 1091, 1107, 1122, 1143, 1165, 1198], "q = (0, 0, 1/2)": [61, 71, 79, 84, 101, 114, 124, 124, 132, 134, 143, 148, 161, 161, 171, 183, 185, 196, 200, 210, 219, 219, 236, 255, 277, 280, 315, 329, 337, 345, 357, 364, 390, 392, 411, 419, 434, 436, 468, 482, 515, 519, 540, 545, 551, 552, 574, 579, 580, 587, 714, 716, 950, 959, 1031, 1034, 1053, 1074, 1077, 1085, 1089, 1100, 1120, 1142, 1161, 1186], "q = (0, 1/2, 0)": [64, 75, 82, 94, 97, 110, 123, 125, 137, 148, 159, 163, 172, 172, 193, 195, 204, 206, 213, 214, 225, 238, 240, 248, 266, 269, 290, 302, 316, 321, 359, 374, 383, 398, 409, 419, 423, 427, 473, 475, 510, 511, 535, 538, 556, 564, 574, 577, 583, 590, 715, 719, 946, 954, 1035, 1039, 1051, 1056, 1065, 1069, 1089, 1096, 1122, 1128, 1196, 1222], "q = (1/2, 1/2, 1/2)": [73, 88, 104, 107, 111, 113, 125, 128, 141, 148, 153, 157, 164, 183, 186, 187, 198, 208, 210, 222, 230, 241, 249, 253, 265, 272, 283, 293, 313, 329, 345, 368, 389, 391, 422, 423, 430, 440, 460, 475, 510, 512, 516, 539, 542, 550, 554, 568, 602, 605, 718, 731, 948, 955, 1026, 1034, 1043, 1056, 1080, 1081, 1094, 1095, 1110, 1145, 1165, 1202], "q = (1/2, 0, 1/2)": [75, 90, 98, 100, 103, 111, 113, 125, 125, 143, 146, 152, 153, 161, 167, 167, 184, 188, 204, 208, 220, 223, 233, 248, 260, 266, 322, 328, 331, 348, 361, 376, 391, 394, 419, 429, 434, 436, 461, 463, 506, 513, 535, 537, 548, 551, 557, 565, 587, 597, 720, 730, 965, 980, 1027, 1028, 1043, 1056, 1076, 1097, 1097, 1100, 1116, 1128, 1155, 1168], "q = (0, 1/2, 1/2)": [79, 81, 100, 107, 113, 117, 119, 134, 136, 140, 145, 166, 173, 183, 188, 197, 203, 206, 213, 216, 228, 240, 243, 247, 253, 269, 282, 304, 308, 319, 352, 372, 384, 400, 416, 432, 437, 437, 462, 476, 516, 517, 518, 523, 554, 554, 576, 577, 584, 606, 709, 722, 962, 962, 1027, 1039, 1049, 1053, 1072, 1077, 1082, 1090, 1100, 1140, 1206, 1215]}, "dispersion_cm-1": {"(ζ, 0, 0)": {"ζ = 0": [0, 0, 0, 58, 104, 112, 115, 123, 128, 139, 144, 157, 158, 171, 179, 188, 194, 196, 206, 208, 213, 223, 230, 264, 275, 280, 314, 327, 339, 343, 349, 376, 392, 393, 415, 415, 426, 430, 451, 491, 516, 524, 527, 547, 554, 555, 566, 577, 586, 612, 715, 718, 945, 952, 1034, 1042, 1054, 1072, 1080, 1080, 1098, 1103, 1116, 1142, 1150, 1166], "ζ = 1/4*": [45, 55, 70, 88, 108, 110, 114, 116, 133, 140, 144, 150, 151, 162, 170, 186, 190, 191, 202, 206, 218, 222, 234, 256, 259, 286, 319, 326, 339, 342, 360, 375, 387, 398, 409, 418, 429, 436, 456, 481, 516, 519, 521, 544, 553, 559, 562, 571, 585, 611, 716, 724, 947, 956, 1031, 1039, 1055, 1072, 1081, 1086, 1094, 1102, 1118, 1137, 1149, 1167], "ζ = 1/2": [54, 84, 88, 99, 100, 110, 117, 128, 130, 131, 137, 154, 161, 165, 169, 180, 183, 194, 198, 199, 220, 224, 227, 240, 272, 279, 316, 326, 340, 343, 365, 370, 388, 394, 414, 427, 430, 439, 460, 472, 514, 515, 520, 530, 546, 558, 564, 576, 587, 608, 714, 731, 950, 960, 1028, 1034, 1061, 1071, 1080, 1090, 1094, 1107, 1110, 1135, 1144, 1168]}, "(0, ζ, 0)": {"ζ = 0": [0, 0, 0, 58, 104, 112, 112, 123, 126, 137, 144, 154, 158, 171, 179, 185, 193, 196, 197, 208, 213, 223, 230, 264, 277, 280, 319, 327, 339, 343, 376, 377, 393, 393, 414, 415, 424, 426, 451, 490, 514, 524, 528, 547, 555, 557, 566, 575, 577, 586, 712, 718, 937, 945, 1039, 1042, 1054, 1055, 1080, 1080, 1098, 1103, 1109, 1142, 1148, 1222], "ζ = 1/4*": [44, 53, 60, 95, 104, 115, 119, 123, 131, 141, 150, 158, 166, 173, 178, 188, 191, 201, 203, 216, 221, 223, 230, 255, 267, 284, 303, 326, 327, 342, 351, 383, 386, 395, 411, 418, 423, 430, 458, 483, 514, 518, 525, 547, 553, 564, 570, 576, 580, 588, 713, 719, 941, 950, 1036, 1041, 1050, 1057, 1074, 1075, 1086, 1100, 1122, 1127, 1178, 1223], "ζ = 1/2": [64, 75, 82, 94, 97, 110, 123, 125, 137, 148, 159, 163, 172, 172, 193, 195, 204, 206, 213, 214, 225, 238, 240, 248, 266, 269, 290, 302, 316, 321, 359, 374, 383, 398, 409, 419, 423, 427, 473, 475, 510, 511, 535, 538, 556, 564, 574, 577, 583, 590, 715, 719, 946, 954, 1035, 1039, 1051, 1056, 1065, 1069, 1089, 1096, 1122, 1128, 1196, 1222]}, "(0, 0, ζ)": {"ζ = 0": [0, 0, 0, 58, 104, 112, 112, 123, 132, 137, 144, 151, 158, 171, 179, 187, 196, 196, 207, 208, 223, 223, 238, 264, 280, 280, 312, 327, 339, 343, 348, 376, 392, 393, 414, 415, 426, 428, 451, 490, 520, 524, 530, 547, 555, 558, 573, 577, 580, 586, 713, 718, 945, 955, 1034, 1042, 1054, 1062, 1080, 1080, 1098, 1103, 1117, 1142, 1155, 1184], "ζ = 1/4*": [35, 43, 71, 79, 95, 110, 114, 125, 131, 139, 143, 149, 158, 168, 173, 185, 191, 196, 203, 213, 220, 223, 235, 258, 278, 281, 316, 325, 340, 343, 351, 374, 387, 395, 410, 419, 429, 434, 458, 487, 516, 524, 533, 546, 553, 556, 575, 576, 580, 587, 713, 717, 947, 957, 1032, 1039, 1052, 1070, 1076, 1083, 1095, 1101, 1119, 1142, 1158, 1185], "ζ = 1/2": [61, 71, 79, 84, 101, 114, 124, 124, 132, 134, 143, 148, 161, 161, 171, 183, 185, 196, 200, 210, 219, 219, 236, 255, 277, 280, 315, 329, 337, 345, 357, 364, 390, 392, 411, 419, 434, 436, 468, 482, 515, 519, 540, 545, 551, 552, 574, 579, 580, 587, 714, 716, 950, 959, 1031, 1034, 1053, 1074, 1077, 1085, 1089, 1100, 1120, 1142, 1161, 1186]}}, "density_of_states": {"bin_width_cm-1": 100, "percent_of_modes": [6, 21, 14, 11, 9, 14, 1, 3, 0, 3, 11, 6, 1]}, "mean_frequency_cm-1": 482, "mean_frequency_by_element_cm-1": {"Zn": 164, "Fe": 199, "P": 645, "O": 521}, "debye_temperature_of_the_mean_frequency_K": 924, "widest_gap_cm-1": 203, "branch_groups": [{"branches": 38, "range_cm-1": [0, 442], "kinetic_energy_percent": {"O": 59, "Zn": 16, "Fe": 15, "P": 11}}, {"branches": 2, "range_cm-1": [451, 491], "kinetic_energy_percent": {"O": 94}}, {"branches": 10, "range_cm-1": [505, 625], "kinetic_energy_percent": {"O": 72, "P": 26}}, {"branches": 2, "range_cm-1": [709, 731], "kinetic_energy_percent": {"P": 57, "O": 42}}, {"branches": 2, "range_cm-1": [934, 994], "kinetic_energy_percent": {"O": 85, "P": 15}}, {"branches": 12, "range_cm-1": [1023, 1229], "kinetic_energy_percent": {"O": 68, "P": 32}}], "zero_point_energy_meV_per_atom": 89.6, "vibrational_free_energy_meV_per_atom": {"50 K": 89, "100 K": 88, "200 K": 80, "298 K": 66, "600 K": -10, "1000 K": -162}, "vibrational_entropy_J_per_K_mol_atoms": {"50 K": 1.1, "100 K": 4.3, "200 K": 11.1, "298 K": 17.0, "600 K": 30.5, "1000 K": 42.1}, "isochoric_heat_capacity_J_per_K_mol_atoms": {"50 K": 2.6, "100 K": 7.0, "200 K": 12.9, "298 K": 16.5, "600 K": 21.6, "1000 K": 23.6}, "isochoric_specific_heat_at_298_K_J_per_g_K": 0.615, "mean_on_site_force_constant_N_per_m": {"Zn": 133, "Fe": 168, "P": 1006, "O": 363}, "rms_displacement_along_one_axis_at_298_K_Å": {"Zn": 0.088, "Fe": 0.087, "P": 0.069, "O": 0.096}, "rms_displacement_along_one_axis_at_0_K_Å": {"Zn": 0.044, "Fe": 0.044, "P": 0.039, "O": 0.058}, "rms_displacement_by_axis_at_298_K_Å": {"Zn": {"a": 0.089, "b": 0.074, "c": 0.096}, "Fe": {"a": 0.086, "b": 0.076, "c": 0.096}, "P": {"a": 0.074, "b": 0.066, "c": 0.069}, "O": {"a": 0.098, "b": 0.094, "c": 0.097}}}, "ground_state": {"method": "r²SCAN+U", "program": "dft", "energy_above_hull_meV_per_atom": 6, "magnetic_order": "antiferromagnetic"}, "notes_on_the_results": {"notes": ["The zone's boundary is listed only where a wave doubles the cell. The softest mode there has 42% of its kinetic energy on O, 30% on Fe, 17% on Zn and 11% on P. O moves furthest.", "The forces are those of its calculated antiferromagnetic order at 0 K."]}, "run_times": {"this_property": ["r²SCAN+U single point, 298 runs (spin-polarised): from 41 s (44 atoms, 48 k-points) to 5.5 min (88 atoms, 24 k-points) on 16 vCPUs, summing to 10 h.", "PBEsol+U single point, 3 runs (44 atoms, spin-polarised): from 13 s (24 k-points) to 30 s (80 k-points) on 16 vCPUs (AMD EPYC), summing to 63 s.", "PBEsol+U search for the lowest filling of the orbitals (44 atoms, 8 k-points, spin-polarised, light settings): 89 s on 4 vCPUs (AMD EPYC).", "PBEsol+U relaxation (44 atoms, 24 k-points, spin-polarised, 9 steps): 35 s on 16 vCPUs (AMD EPYC).", "PBEsol+U single point with band energies, 2 runs (44 atoms, 80 k-points, spin-polarised): 40 s (bands at 22 k-points) and 68 s (bands at 93 k-points) on 16 vCPUs (AMD EPYC).", "PBEsol+U DFPT permittivity and Born charges with their ground state (44 atoms, 24 k-points, 32-point k-mesh for the field's response in a reduced basis, spin-polarised): 11 min on 16 vCPUs (AMD EPYC).", "phonopy, phonon spectrum and thermal properties from given force constants (22 atoms): 11 s on 4 vCPUs (AMD EPYC).", "phonopy, phonon density of states from given force constants (22 atoms): 7 s on 4 vCPUs (AMD EPYC).", "phonopy, phonon dispersion from given force constants (22 atoms): 2 s on 4 vCPUs (AMD EPYC).", "Together these used 166 vCPU-hours."]}}